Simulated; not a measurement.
{"material": "amorphous Si₅₀Mg₂₇Al₂₃ oxide", "nominal_atomic_percent": {"Al": 8.8, "Mg": 10.33, "O": 61.76, "Si": 19.12}, "how_its_cells_were_made": "The learned potential PET-MAD-S 1.6 cooled 6 melts of about 99 atoms (starting temperature 3800 to 4200 K) at 83 to 92 K/ps, with its pressure corrected to DFT's, to 45% of their starting temperature, and then to 300 K in a few ps. VASP, in r²SCAN+rVV10 without spin, then relaxed each glass's atoms and volume at 0 K. Springs kept the hot anions from pairing. So fast a quench leaves more disorder than a real glass has, and the composition may really crystallise or unmix.", "cells": 6, "density": {"method": "The volume that VASP's r²SCAN+rVV10 gave after the learned potential's quench.", "known_error": "It was 4% from the measured density (root mean square) in 45 oxide glasses and dense films.", "g_per_cm3": 2.69}, "thermal_conductivity": {"method": "Calculated by the harmonic theory of Allen and Feldman, in r²SCAN+rVV10 without spin, by our plane-wave PAW DFT code. That relaxed each cell's atoms again at its volume, to 0.003 eV/Å, and found its force constants by perturbation theory, at 500 eV and Γ. They were interpolated to 4×4×4 wavevectors, with the long-ranged forces of the Born charges. A mode's diffusivity sums its couplings to the others by the heat flux, and we gave that sum's delta function a Gaussian's standard deviation of 1.4 to 1.5 meV, which is four spacings of the lower half of the modes. The modes have Bose–Einstein statistics, and the structure is frozen at every temperature. Anharmonicity, the long free paths of sound waves, any electrons' heat and a film's interfaces are left out.", "known_error": "It usually reads low, and it failed its check on films. For about 55 bulk oxide glasses at room temperature, it gave a median 0.8 of the measured value, and 0.65 to 1.1 for eight in ten. About a quarter of those were measured as diffusivities, which we multiplied by our own heat capacities. For 19 oxide and nitride films the median was 0.8 too, but that range was 0.5 to 1.6, and it predicted the changes between one laboratory's films no better than assuming none. In–Zn and In–Ga–Zn oxides read 0.45 to 0.75, and no oxide of Hf or Zr could be checked. Other temperatures are nearly unchecked, and the cold values can be much lower still, as Si₃N₄'s was at 100 K.", "numerical_tests": "In tests on three to fourteen oxide cells each, other k-points, a higher cutoff or HSE06 moved the value at 300 K by under 2%. Twice the atoms moved Al₂O₃'s by 2%, and SiO₂'s by −1 ± 8%. VASP's force constants, with our own sum, agreed within 3% in two cells.", "cautions": ["Some of these results are doubtful; see the notes after them."], "at_300_k_w_per_m_k": 1.06, "its_standard_error_over_the_cells": 0.02, "by_cell_at_300_k_w_per_m_k": {"1": 1.06, "2": 1.03, "3": 1.06, "4": 1.04, "5": 1.02, "6": 1.13}, "thermal_diffusivity_at_300_k_mm2_per_s": 0.501, "by_temperature_w_per_m_k": {"100 K": 0.49, "150 K": 0.711, "200 K": 0.867, "250 K": 0.976, "300 K": 1.06, "400 K": 1.16, "500 K": 1.23, "600 K": 1.27}, "notes_on_the_results": {"cautions": ["In cell 5, some interpolated modes away from Γ are imaginary, and are left out.", "In cell 5, halving or doubling the Gaussian changes the value at 100 K by 16%."]}}, "minimum_thermal_conductivity": {"method": "Cahill and Pohl's formula, for comparison, with the speeds of sound from Voigt's averages of VASP's r²SCAN+rVV10 elastic constants. For those a learned potential proposed how the ions follow a strain.", "known_error": "For about 75 oxides and nitrides, the value at 300 K was a median 1.0 times the measured one, and 0.7 to 1.6 for eight in ten. Such cells' Young's moduli average about a fifth under the measured ones, so the speeds are probably a tenth low.", "longitudinal_and_transverse_speeds_km_per_s": [6.57, 3.7], "at_300_k_w_per_m_k": 1.2, "at_high_temperature_w_per_m_k": 1.4}, "thermodynamics": {"method": "Our harmonic sums over the same r²SCAN+rVV10 modes of our DFT code, at constant volume.", "known_error": "They weren't checked against measurements. They leave out anharmonicity, expansion, the glass transition and the configurational entropy.", "heat_capacity_j_per_g_k": {"100 K": 0.265, "150 K": 0.434, "200 K": 0.575, "250 K": 0.69, "300 K": 0.783, "400 K": 0.919, "500 K": 1.01, "600 K": 1.07}, "vibrational_entropy_at_300_k_j_per_k_and_mole_of_atoms": 14.4, "zero_point_energy_mev_per_atom": 94.8}, "vibrations": {"method": "Our sums over the same harmonic r²SCAN+rVV10 modes and Allen–Feldman diffusivities of our DFT code, with the cells pooled. A participation ratio is 1 where all atoms share a mode's energy equally.", "known_error": "They weren't checked against measurements. In four cells of various glasses, VASP's wavenumbers agreed within about 5 cm⁻¹ (root mean square). So small a cell describes the lowest band poorly, and overstates a localised mode's participation ratio.", "columns": ["per cent of the modes", "their mean diffusivity in mm²/s", "per cent of the conductivity at 300 K", "their mean participation ratio at Γ", "per cent of the infrared intensity at Γ, by the Born charges of every cell"], "by_wavenumber_per_cm": {"0 to 100": [4.4, 0.993, 13.6, 0.44, 0.3], "100 to 200": [12.3, 0.709, 26.4, 0.48, 1.6], "200 to 300": [14.4, 0.572, 23.1, 0.45, 3.8], "300 to 400": [13.9, 0.466, 16.2, 0.47, 7.1], "400 to 500": [12.4, 0.371, 10.1, 0.46, 11.5], "500 to 600": [8.6, 0.278, 4.4, 0.35, 7.2], "600 to 700": [6.9, 0.247, 2.5, 0.32, 6.8], "700 to 800": [5.8, 0.198, 1.4, 0.23, 7.0], "800 to 900": [4.5, 0.107, 0.4, 0.12, 11.2], "900 to 1000": [6.5, 0.173, 0.8, 0.14, 17.9], "1000 to 1100": [6.0, 0.203, 0.7, 0.14, 15.3], "1100 to 1200": [3.6, 0.217, 0.3, 0.1, 8.3], "1200 to 1300": [0.7, 0.109, 0.0, 0.03, 1.9]}}, "dielectric_response": {"method": "Perturbation theory in r²SCAN+rVV10 by our DFT code, on a shifted 2×2×2 mesh, with the ions' part from the harmonic modes at Γ. One soft mode can dominate that part in a cell, so these are medians over every cell.", "known_error": "These weren't themselves checked against measurements. In 356 oxide cells both constants were a median 2% above those of a method in VASP, whose static constant erred by about 25% against measured oxides. That one was 1.6 to 1.8 times too high for five of nine films with much La or Zr, and only 0.4 to 0.6 of the four highest measured constants, those of Nb₂O₅, SrTa₂O₆, LaLuO₃ and a bismuth borate.", "electronic_dielectric_constant": 2.47, "static_dielectric_constant": 6.66, "mean_born_charges_e": {"Al": 2.68, "Mg": 2.05, "O": -1.69, "Si": 3.11}}, "run_times": ["r²SCAN+rVV10 relaxation, perturbation theory with a field and Allen–Feldman sums in our DFT code, 6 runs (97 to 102 atoms): 349 to 418 s each on 16 vCPUs (AMD EPYC)."]}